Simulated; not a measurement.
{"formula": "La2NTeF", "space_group": "I-4m2", "property": "Raman spectrum", "method": {"name": "harmonic modes at Γ, from force constants, Born charges and Raman tensors by perturbation theory in r²SCAN, with Placzek's formula for a powder's areas at 532 nm and 300 K, off resonance", "program": "The DFT code, with our own scripts for the modes, their symmetries and their areas", "known_error": "In our tests on 40 insulators, half of 110 measured Raman lines were met within 1.4%, and nine in ten within 7%; the line of largest area was the one that is measured strongest in 8 of 10 crystals (whose spectra we took from memory), and no efficiency was set against a measured one."}, "notes": ["Strongest means of largest area. Widths aren't calculated, and a narrow line may stand taller.", "Only a few kinds of bond are examined in naming a mode's motion, so it may also stretch others.", "The values leave out spin–orbit coupling.", "The remaining notes are on the crystal's structure and ground state.", "The gap in r²SCAN is typically 20 to 30% too narrow, by our tests.", "With spin–orbit coupling a gap in r²SCAN is usually too narrow, so it needn't be nearer the real one than the gap without."], "caution": "Some of these results are doubtful; see the notes after them.", "structure": {"cell": {"a": 4.139, "c": 13.339}, "sites": [["La", "4e", 0, 0, 0.3449], ["N", "2c", 0, 0.5, 0.25], ["Te", "2a", 0, 0, 0], ["F", "2d", 0, 0.5, 0.75]], "relaxed_in": "r²SCAN", "starting_structure": "a calculated one from the Alexandria database"}, "values": {"lines_allowed_by_symmetry": 8, "strongest_line_cm-1": 66, "strongest_line_percent_of_area": 31, "strongest_line_efficiency_1e-9_per_cm_per_sr": 730, "total_efficiency_1e-9_per_cm_per_sr": 2400, "lines": [{"frequency_cm-1": 66, "symmetry": "E", "area_percent_of_strongest": 100, "kinetic_energy_and_motion": "Te 54%, La 46%"}, {"frequency_cm-1": 92, "symmetry": "B2", "area_percent_of_strongest": 7, "kinetic_energy_and_motion": "Te 70%, La 30%"}, {"frequency_cm-1": 92, "symmetry": "E", "area_percent_of_strongest": 34, "kinetic_energy_and_motion": "La 76%, Te 17%"}, {"frequency_cm-1": 187, "symmetry": "A1", "area_percent_of_strongest": 32, "kinetic_energy_and_motion": "La 100%"}, {"frequency_cm-1": 260, "symmetry": "B2", "area_percent_of_strongest": 18, "kinetic_energy_and_motion": "F 90%; stretches La–F"}, {"frequency_cm-1": 284, "symmetry": "E", "area_percent_of_strongest": 70, "kinetic_energy_and_motion": "N 51%, F 35%; stretches La–N and La–F"}, {"frequency_cm-1": 397, "symmetry": "E", "area_percent_of_strongest": 55, "kinetic_energy_and_motion": "F 56%, N 43%; stretches La–F and La–N"}, {"frequency_cm-1": 423, "symmetry": "B2", "area_percent_of_strongest": 6, "kinetic_energy_and_motion": "N 89%; stretches La–N"}], "optical_modes_by_where_symmetry_allows_them": {"Raman": "A1", "Raman and infrared": "3B2 + 4E"}, "mean_electronic_permittivity": 6.96}, "ground_state": {"method": "r²SCAN", "program": "dft", "energy_above_hull_meV_per_atom": 79, "magnetic_order": "none"}, "notes_on_the_results": {"notes": ["The line at 284 cm⁻¹ is 70% as strong as the strongest, so the calculation's error could make them change places.", "With a least direct gap of only 2.33 eV in r²SCAN, the Raman strengths are rough, and in our test a gap of 1.2 eV gave ZnO the wrong strongest line. They grow fast as a gap narrows, so any error in the gap shows in them, and a laser of 2.33 eV that is near the real gap, or above it, gives other strengths, by resonance.", "Polar modes are given at their transverse frequencies, with only the Raman area that is scattered within about 15 cm⁻¹ of those. Their longitudinal and oblique waves scatter at other frequencies, up to 524 cm⁻¹, and are left out of the lines, the total and the shares.", "A separate calculation of its harmonic spectrum, by frozen waves, found no imaginary mode at its own wavevectors.", "The remaining notes are on the crystal's structure and ground state.", "The crystal lies 79 meV per atom above another structure of this formula, one from our own calculations in space group Cmme."]}, "run_times": {"this_property": ["r²SCAN DFPT Γ-point phonons, permittivity and Born charges with their ground state (5 atoms, 147 k-points, further k-points of its own for the field's response): 2.8 min on 4 vCPUs (Intel Xeon).", "r²SCAN DFPT Raman tensors and χ⁽²⁾ with their ground state (5 atoms, 72 k-points, further k-points of its own for the field's response): 1.7 min on 16 vCPUs (Intel Xeon).", "Together these used 38 vCPU-minutes."]}}